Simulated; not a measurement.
{"title": "Mo dissolved in TaC", "series": ["Guests in TaC, between the sites", "Guests in TaC, on the Ta site", "Mo in conducting carbides, between the sites", "Mo in conducting carbides, on a metal's site"], "method": "Plane-wave PAW DFT in our DFT code, in a neutral periodic cell of the ideal crystal, of fixed size, at 0 K, with no zero-point energy or spin–orbit coupling. The learned potential PET-OMat-S 1.0 proposed starting structures, and gives none of the values. r²SCAN relaxed them with quicker settings: a 2×2×2 k-mesh, a smearing of 0.2 eV, coarser grids, larger cores for a host's late metals, and plane waves that fade out around 390 eV. r²SCAN's energies are single points at those structures, on a 5×5×5 mesh (interpolated from a coarser one) with that cutoff at 450 eV and a search for lower electronic and magnetic states, and are extrapolated from a smearing of 0.1 eV to none. PBEsol, RPBE and optB86b-vdW gave single points on the coarse mesh, with spin only where r²SCAN has moments and with those structures stretched to each one's own lattice, and take r²SCAN's correction for the mesh. Tantalum has 13 valence electrons.", "definitions": "A solution energy is that of putting one guest atom in the crystal, and is positive where that costs energy. The guest comes from body-centred cubic Mo. A removed host atom goes to a reservoir at either of two limits. Each is where the host meets that pure element (body-centred cubic Ta; diamond) or, if that comes first, where the other element's vacancies cost nothing. Each method has its own limits, which are named as in r²SCAN. These are outer bounds, which ignore antisites, the host's other compounds and any that the guest would form. A relaxation volume is by how much the defect would swell a free crystal, from the cell's pressure. The strain energy is roughly what that swelling would take off the solution energy, and hasn't been taken off. A route's highest saddle includes the making of any vacancy, and so is its activation energy in equilibrium, along its easiest direction. Routes and sites that aren't listed aren't compared, and may be lower.", "known_errors": "These solution energies haven't been checked against measurements. Interstitials' barriers in compounds haven't been checked against measurements. In compounds, activation energies were on average 51% off the measured ones, and 9 of 10 were too high. That misses our mark for the values. In tests, a final mesh 1.6 times as dense moved 9 solution energies by 0.03 eV on average (0.9% of their size, and 0.06 eV at most). Cells of twice the size moved 15 solution energies by 0.05 eV on average (1.4% of their size, and 0.19 eV at most). VASP in our DFT code's place moved 9 solution energies by 0.01 eV on average (0.3% of their size, and 0.03 eV at most).", "doubts": ["Some of these results are doubtful; see the notes after them."], "host": {"name": "TaC", "structure": "rock salt", "space_group": "Fm-3m (225)", "r²SCAN lattice constants, Å": [4.462, 4.462, 4.462], "r²SCAN bulk modulus, GPa": 336, "supercell": "128 sites, at least 12.62 Å from their images", "formation energy, eV per atom": {"r²SCAN": -0.74, "PBEsol": -0.68, "RPBE": -0.65, "optB86b-vdW": -0.7}, "r²SCAN mean Bader charges, e": {"Ta": 2.01, "C": -2.01}, "r²SCAN chemical potentials, in eV from the pure elements'": {"Ta-rich (where C vacancies cost nothing)": {"Ta": -0.85, "C": -0.63}, "C-rich": {"Ta": -1.48, "C": 0.0}}}, "sites": {"on the Ta site": {"solution energy, eV": {"against pure Ta": {"r²SCAN": 1.61, "PBEsol": 1.52, "RPBE": 1.5, "optB86b-vdW": 1.52}, "Ta-rich (where C vacancies cost nothing)": {"r²SCAN": 0.77, "PBEsol": 0.58, "RPBE": 0.61, "optB86b-vdW": 0.72}, "C-rich": {"r²SCAN": 0.14, "PBEsol": 0.15, "RPBE": 0.2, "optB86b-vdW": 0.12}}, "agreement": "r²SCAN, PBEsol, RPBE and optB86b-vdW put its value against pure Ta from 1.50 to 1.61 eV, a spread of 7% of r²SCAN's value.", "in r²SCAN": {"guest's nearest atoms' distances, Å": {"C": [2.23, 2.24, 2.24, 2.25, 2.25, 2.26]}, "guest's Bader charge, e": 1.37, "guest's Bader volume, Å³": 11.7, "guest's moment, μB": 0.0, "relaxation volume, Å³": -1.2, "those distances in the perfect crystal, Å": {"C": [2.23, 2.23, 2.23, 2.23, 2.23, 2.23]}, "guest's distance from the site, Å": 0.03, "largest move of a host atom, Å": 0.03, "strain energy of the fixed cell, eV": 0.0, "atoms around the guest (x y z from it, Å)": "C -2.23 -0.01 0.00; C 0.02 2.24 0.00; C 0.02 -0.01 2.24; C 0.02 -0.01 -2.25; C 0.02 -2.25 0.00; C 2.26 -0.01 0.00; Ta -2.19 2.20 0.00; Ta -2.19 -0.01 2.21; Ta -2.19 -0.01 -2.21; Ta 0.02 2.20 2.21; Ta 0.02 2.20 -2.22; Ta -2.19 -2.23 0.00; Ta 0.02 -2.23 -2.22; Ta 2.24 2.20 0.00; Ta 0.02 -2.23 2.21; Ta 2.24 -0.01 2.21; Ta 2.24 -0.01 -2.22; Ta 2.24 -2.23 0.00"}}, "added, as an interstitial": {"solution energy, eV": {"r²SCAN": 10.8, "PBEsol": 10.85, "RPBE": 10.39, "optB86b-vdW": 10.63}, "agreement": "r²SCAN, PBEsol, RPBE and optB86b-vdW put it from 10.39 to 10.85 eV, a spread of 4% of r²SCAN's value.", "in r²SCAN": {"form": "The guest lies off the sites, 1.21 Å from the nearest. Empty or shared site: Ta (1.2 Å from the guest). An atom of Ta (2.2 Å from the guest) lies off the sites, 2.02 Å from an atom of C.", "guest's nearest atoms' distances, Å": {"C": [1.99, 1.99, 1.99], "Ta": [2.23, 2.55, 2.57, 2.57]}, "guest's Bader charge, e": 0.64, "guest's Bader volume, Å³": 11.7, "guest's moment, μB": 0.0, "relaxation volume, Å³": 26.6, "atoms around the guest (x y z from it, Å)": "C -0.65 0.67 -1.76; C -0.65 -1.76 0.67; C 1.76 0.67 0.67; Ta -1.27 1.29 1.29; Ta -0.78 -1.72 -1.72; Ta 1.73 -1.72 0.80; Ta 1.73 0.80 -1.72; C 1.54 -1.53 -1.53; C -3.13 0.74 0.74; C -0.73 3.15 0.74; C -0.73 0.74 3.15; Ta -2.89 0.70 -1.51; Ta -2.89 -1.51 0.70; Ta -0.68 2.90 -1.51; Ta -0.68 -1.51 2.91; Ta 1.53 2.91 0.70; Ta 1.53 0.70 2.91", "strain energy of the fixed cell, eV": 0.52}}}, "compared": {"Ta-rich (where C vacancies cost nothing)": {"lowest of these sites": {"r²SCAN": "Ta site", "PBEsol": "Ta site", "RPBE": "Ta site", "optB86b-vdW": "Ta site"}, "each route's highest saddle over the guest on its lowest site, eV": {"as an interstitial": {"r²SCAN": 10.57, "PBEsol": 10.78, "RPBE": 10.3, "optB86b-vdW": 10.44}, "by Ta vacancies": {"r²SCAN": 7.47, "PBEsol": 8.41, "RPBE": 7.21, "optB86b-vdW": 8.06}}, "lowest of these routes": {"r²SCAN": "by Ta vacancies", "PBEsol": "by Ta vacancies", "RPBE": "by Ta vacancies", "optB86b-vdW": "by Ta vacancies"}}, "C-rich": {"lowest of these sites": {"r²SCAN": "Ta site", "PBEsol": "Ta site", "RPBE": "Ta site", "optB86b-vdW": "Ta site"}, "each route's highest saddle over the guest on its lowest site, eV": {"as an interstitial": {"r²SCAN": 11.2, "PBEsol": 11.21, "RPBE": 10.72, "optB86b-vdW": 11.04}, "by Ta vacancies": {"r²SCAN": 6.84, "PBEsol": 7.98, "RPBE": 6.8, "optB86b-vdW": 7.46}}, "lowest of these routes": {"r²SCAN": "by Ta vacancies", "PBEsol": "by Ta vacancies", "RPBE": "by Ta vacancies", "optB86b-vdW": "by Ta vacancies"}}}, "notes_on_the_results": {"doubts": ["The route by Ta vacancies has doubts, which its own record lists."]}, "run_times": ["r²SCAN relaxation of the perfect supercell, in our DFT code (128 atoms): 65 s on 16 vCPUs (AMD EPYC).", "r²SCAN single points at the full cutoff, on the fine mesh with a search for lower electronic states, and on the coarse mesh, in our DFT code, 4 runs (128 to 129 atoms): 529 to 1,099 s each on 16 vCPUs (AMD EPYC, Intel Xeon).", "single points in PBEsol, RPBE, optB86b-vdW, in our DFT code, 3 runs (128 to 129 atoms): 109 to 646 s each on 8 vCPUs (AMD EPYC).", "relaxations of a reference crystal or molecule in each functional, in our DFT code, 8 runs (1 to 8 atoms): 5 to 21 s each on 8 vCPUs (AMD EPYC).", "a search for single sites' forms with the learned potential PET-OMat-S 1.0, which only proposes structures (128 atoms): 58 s on 4 vCPUs (Intel Xeon).", "r²SCAN relaxations of one site, in our DFT code (128 atoms): 190 s on 8 vCPUs (AMD EPYC).", "a search for forms and paths with the learned potential PET-OMat-S 1.0, which only proposes structures (129 atoms): 625 s on 8 vCPUs (Intel Xeon).", "a stretch of the search for the lowest path, which is many r²SCAN relaxations and elastic bands, in our DFT code (129 atoms): 2,042 s on 16 vCPUs (AMD EPYC).", "r²SCAN single points at the full cutoff, on the fine mesh with a search for lower electronic states, and on the coarse mesh, in our DFT code, 2 runs (129 atoms): 525 to 540 s each on 32 vCPUs (AMD EPYC).", "single points in HSE06, in our DFT code (129 atoms): 52 s on one H200."]}